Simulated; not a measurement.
{"step": "CH3OH* → CH3* + OH*", "covered_by": "Cl*, 6 in the cell, or 5.3 a nm²", "face": "Mo(110)", "about": "Part of a network of reactions for the thermal atomic layer deposition of Mo on itself. The slab was cut from the crystal at rev-vdW-DF2's lattice (a = 3.149 Å), and is 6.7 Å thick, with its lowest 50% of atoms held. In rev-vdW-DF2's tests of this slab with Cl, CO and an adatom, a finer k-mesh than the energies' moved an energy of adsorption by up to 0.03 eV (1.5%), a wider cell (where the site was the same) by 0.02 eV (0.8%), and more held layers by 0.02 eV (0.9%), where the percentages are of those energies' mean size. ", "method": "Plane-wave PAW DFT in our DFT code. rev-vdW-DF2 made the structures and vibrations, from starts that learned potentials proposed, and r²SCAN+rVV10, optB88-vdW and RPBE are single points on those structures. optB88-vdW is close kin to rev-vdW-DF2, so their agreement shows little. RPBE has no dispersion, so it binds large fragments too weakly, to the slab and to each other. A star marks what is adsorbed. Energies are electronic, with no zero-point energy unless they say so. PET-MAD ran with D3 dispersion. The slab is Mo64, with its lowest 32 atoms held, in a cell of 1.12 nm² by 25 Å, with a dipole correction. Its k-mesh is 2×2 shifted for structures and 3×3 for energies, which are extrapolated from a Gaussian smearing of 0.2 eV. Each energy had a search for lower electronic states. rev-vdW-DF2's also tested for a magnet, and the other methods have spin only where it found one. In a bond or a structure the slab's atoms are marked (s) and the layer's (l), and z is from the slab's highest atom under the layer alone. Atoms count as bonded within 1.22 times the sum of their covalent radii plus 0.1 Å, and hollows of different stacking aren't told apart. Wavenumbers are with the slab held still, so by the reduced mass the stretch of a bond to one of its atoms is too low, by up to about half where that atom is much the lighter. The layer is held still too, so the stretch of a heavy atom's bond to one of its light atoms can be several times too low. The layer's copies are spectators, and whatever the equation names is added to them. Every structure has that same count, which stay whole on the slab but are arranged anew, and its energy is taken against the layer alone, as its own search arranged it, which needn't be the lowest way. What is added can squeeze the spectators into the rest of a small cell, which can cost more than on a wide face at this coverage. Only a metal atom that is added, bare or in a complex, may bond to spectators, and not if one of its ligands is their like. Any other bond to one counts as another species, and so as another step. Whether such a layer would form, or last at a process's temperature, isn't tested here. Each reactant and product is at its lowest found, in a cell of its own with the whole layer.", "the_layer_alone_in_rev-vdW-DF2": {"copies_by_their_bonds": {"Cl to 3 Mo": 6}}, "search": "The learned potential PET-MAD began 18 scans and 40 guesses with the bonds half made, tried tops in 112 further arrangements of the spectators, and refined the lowest. DFT tried 3 of its lowest paths, and a lower one may exist. Moves between sites, of the spectators too, are taken to be faster than the step.", "known_errors": ["Against 15 barriers of small molecules on Ru, Rh, Ir and NiAl, derived from measurements (three are those of functionals that match molecular beams, one of them RPBE), the mean absolute error was 0.41 eV (46% of the mean size) in rev-vdW-DF2, 0.50 (55%) in r²SCAN+rVV10, 0.35 (39%) in optB88-vdW and 0.16 (18%) in RPBE. On average rev-vdW-DF2 put the 7 from the gas 0.56 eV (77%) too low, the 5 splittings on the surface 0.29 eV (31%) too low and the 3 recombinations 0.28 eV (22%) too high. In rev-vdW-DF2, 29 differences between them of over 0.2 eV (0.87 on average) were 58% off, and 86% had the right sign. So rev-vdW-DF2 missed our pass mark (0.2 eV and 25%, with differences under 50% off and 85% right in sign). RPBE met it. Trends between faces are barely tested. No measured case had a halogen, a precursor or a large ligand, or was on Mo or a silicide.", "That check is of clean faces. Among spectators only two values were checked, water's binding among O on Ru and CO's barrier to burning among O on Rh (with 0.44 of a layer, against the measured 0.5), and the mean absolute error was 0.18 eV (20% of the mean size) in rev-vdW-DF2, 0.33 (37%) in r²SCAN+rVV10, 0.18 (21%) in optB88-vdW and 0.27 (30%) in RPBE. These are too few for a pass.", "A lower arrangement may exist. A fragment that is no step's reactant has seldom had such a start.", "Of 161 random states and tops on covered faces, a search twice as long from another seed found one lower by over 0.1 eV for 29 (18%), by 1.12 eV at most, and only a higher one for 25. It found one for 1 of the 2 that had none.", "In 14 random cases with no spin in the narrower cells, VASP's r²SCAN+rVV10 gave the saddles' heights over their two ends within 0.008 eV of this program's on average (1.0% of their mean size), and 0.04 eV at worst."], "outcome": "The top is a saddle that was converged on DFT's forces, with a negative curvature along its mode. DFT relaxations from its two sides gave the structures before and after it. Those could stop at 0.05 eV/Å, so either may be a shelf and no true minimum.", "top_above_the_reactants_eV": {"covered": {"rev-vdW-DF2": 1.28, "r²SCAN+rVV10": 1.23, "optB88-vdW": 1.24, "RPBE": 1.4, "range": "0.17 eV, 13% of their mean size (0.05 eV without RPBE)"}, "clean": {"rev-vdW-DF2": 1.03, "r²SCAN+rVV10": 1.15, "optB88-vdW": 1.02, "RPBE": 1.25}}, "top_above_the_free_molecule_eV": {"covered": {"rev-vdW-DF2": 0.61, "r²SCAN+rVV10": 0.44, "optB88-vdW": 0.49, "RPBE": 1.44, "range": "1.00 eV, 134% of their mean size (0.17 eV without RPBE)", "signs": "agree"}, "clean": {"rev-vdW-DF2": 0.19, "r²SCAN+rVV10": 0.19, "optB88-vdW": 0.15, "RPBE": 0.98}}, "top_above_the_products_eV": {"covered": {"rev-vdW-DF2": 2.48, "r²SCAN+rVV10": 2.56, "optB88-vdW": 2.39, "RPBE": 2.27, "range": "0.29 eV, 12% of their mean size (0.17 eV without RPBE)"}, "clean": {"rev-vdW-DF2": 2.99, "r²SCAN+rVV10": 3.33, "optB88-vdW": 2.93, "RPBE": 2.82}}, "reaction_energy_eV": {"covered": {"rev-vdW-DF2": -1.21, "r²SCAN+rVV10": -1.33, "optB88-vdW": -1.15, "RPBE": -0.86, "range": "0.47 eV, 41% of their mean size (0.18 eV without RPBE)", "signs": "agree"}, "clean": {"rev-vdW-DF2": -1.97, "r²SCAN+rVV10": -2.18, "optB88-vdW": -1.91, "RPBE": -1.57}}, "rise_of_the_top_from_the_clean_face_eV": {"rev-vdW-DF2": 0.42, "r²SCAN+rVV10": 0.26, "optB88-vdW": 0.34, "RPBE": 0.47, "range": "0.21 eV, 56% of their mean size (0.16 eV without RPBE)", "signs": "agree"}, "rates": {"about": "By transition-state theory, at kT/h over the highest in free energy of the top and the two sides, with no tunnelling, diffusion or count of equivalent paths. Where two fragments meet, a constant is per site, and is to be multiplied by both coverages. The adsorbate's atoms vibrate harmonically on a rigid slab, with imaginary modes and those under 50 cm⁻¹ raised to that, which understates the entropy of what is loosely bound. They leave out the layer's own vibrations and the entropy of its arrangements.", "°C": [200, 300, 400], "forward": {"rev-vdW-DF2_zero_point_change_to_the_top_eV": -0.17, "rev-vdW-DF2_prefactor_over_the_top_at_300_°C_per_s": "1.8e+13", "log10_rate_constant_per_s": {"rev-vdW-DF2": [1.3, 3.5, 5.1], "r²SCAN+rVV10": [1.8, 3.9, 5.4], "optB88-vdW": [1.7, 3.8, 5.4], "RPBE": [0.0, 2.4, 4.2], "range": [1.8, 1.5, 1.2], "range_without_RPBE": [0.5, 0.4, 0.3]}}, "backward": {"rev-vdW-DF2_zero_point_change_to_the_top_eV": -0.02, "rev-vdW-DF2_prefactor_over_the_top_at_300_°C_per_s": "1.4e+14", "log10_rate_constant_per_s": {"rev-vdW-DF2": [-12.2, -7.5, -4.2], "r²SCAN+rVV10": [-13.1, -8.2, -4.8], "optB88-vdW": [-11.2, -6.7, -3.5], "RPBE": [-9.9, -5.6, -2.6], "range": [3.2, 2.6, 2.2], "range_without_RPBE": [1.9, 1.5, 1.3]}}, "from_the_gas": {"about": "Of an ideal gas that is trapped at every collision, and then either leaves or takes this step, on 15 sites a nm². It assumes a free way to where the path begins, which may be a ready hole in the layer, so the real chance may be orders of magnitude lower.", "collisions_per_site_and_s_at_10_Pa": [14000.0, 13000.0, 12000.0], "log10_chance_per_collision_if_the_way_in_is_free": {"rev-vdW-DF2": [-9.1, -8.0, -7.1], "r²SCAN+rVV10": [-7.4, -6.5, -5.9], "optB88-vdW": [-7.8, -6.9, -6.2], "RPBE": [-18.0, -15.3, -13.4], "range": [10.6, 8.8, 7.5], "range_without_RPBE": [1.7, 1.5, 1.2]}}}, "in_rev-vdW-DF2": {"apart": {"CH3OH*": "O to 1 Mo", "CH3*": "C to 3 Mo; H to 1 Mo", "OH*": "O to 3 Mo"}, "along_the_path": {"before": {"eV_against_the_top_on_the_structures_mesh": -1.31, "parting_C1–O5_Å": 1.44, "bonded": "O to 1 Mo"}, "top": {"eV_against_the_top_on_the_structures_mesh": 0.0, "parting_C1–O5_Å": 2.19, "bonded": "O to 2 Mo"}, "after": {"eV_against_the_top_on_the_structures_mesh": -2.39, "parting_C1–O5_Å": 2.88, "bonded": "C to 2 Mo; O to 3 Mo"}}, "at_the_top": {"bonds_to_the_slab_Å": {"O5–Mo(s)": [2.11, 2.27]}, "own_bonds_Å": {"C1–H2": 1.09, "C1–H3": 1.09, "C1–H4": 1.09, "O5–H6": 0.98}, "bader_charge_e": -0.43, "bader_charges_e": {"C1": -0.04, "H2": 0.05, "H3": 0.05, "H4": 0.06, "O5": -1.1, "H6": 0.56}, "work_function_eV": {"the_layer_alone": 4.61, "with_it": 4.41}, "moment_of_the_cell_μB": 0.43, "wavenumbers_cm-1": "367i 83 108 138 154 273 385 498 533 627 774 881 1356 1363 3020 3185 3198 3437", "to_the_nearest_spectators_Å": ["H6–Cl(l) 2.29", "O5–Cl(l) 2.91", "H4–Cl(l) 3.10"], "structure_Å": "C1 0.00 0.00 3.10; H2 0.63 -0.51 3.83; H3 -1.02 -0.36 2.96; H4 0.22 1.04 2.88; O5 1.10 -1.11 1.56; H6 0.98 -1.97 2.03; Mo(s) 2.72 -0.81 0.01; Mo(s) -0.14 -0.66 -0.08; Cl(l) -0.53 -3.70 2.01; Cl(l) 2.97 1.09 1.84; Cl(l) -2.17 2.71 1.84"}}, "notes": ["The top's structure and vibrations were found without spin. Its single point has spin, which lowers it by 0.03 eV in rev-vdW-DF2."], "doubts": ["Some of these results are doubtful; see the notes after them."], "notes_on_the_results": {"doubts": ["The top has a force of 0.37 eV/Å in the run that gave its energy."]}, "run_times": ["a search for a fragment's layers with the learned potential PET-MAD (80 atoms): 1,005 s on 16 vCPUs (AMD EPYC).", "anneals by molecular dynamics, and relaxations with a learned potential, and not DFT (70 atoms): 75 s on one shared H100.", "relaxations with a learned potential, and not DFT (70 atoms): 1 s on one shared H100.", "rev-vdW-DF2 relaxation of a slab in our DFT code, 4 runs (70 atoms): 36 to 58 s each on 16 vCPUs (AMD EPYC).", "rev-vdW-DF2 single point on a slab in our DFT code, with a search for lower electronic states, 4 runs (70 to 76 atoms): 19 to 585 s each on 16 vCPUs (AMD EPYC).", "a search for a fragment's poses with the learned potential PET-MAD (70 atoms): 112 s on 16 vCPUs (AMD EPYC).", "a search for a step's saddles with the learned potential PET-MAD, 2 runs (70 to 76 atoms): 973 to 1,562 s each on 16 vCPUs (AMD EPYC, Intel Xeon).", "a search for a fragment's poses among spectators with the learned potential PET-MAD (76 atoms): 343 s on 16 vCPUs (Intel Xeon).", "rev-vdW-DF2 search for a saddle and its ends in our DFT code, with the learned potential PET-MAD choosing the steps (76 atoms): 3,675 s on 16 vCPUs (Intel Xeon).", "r²SCAN+rVV10 single point on a slab in our DFT code, with a search for lower electronic states, 2 runs (70 to 76 atoms): 121 to 809 s each on 16 vCPUs (AMD EPYC, Intel Xeon).", "optB88-vdW single point on a slab in our DFT code, with a search for lower electronic states, 2 runs (70 to 76 atoms): 42 to 570 s each on 16 vCPUs (AMD EPYC, Intel Xeon).", "RPBE single point on a slab in our DFT code, with a search for lower electronic states, 2 runs (70 to 76 atoms): 31 to 584 s each on 16 vCPUs (AMD EPYC, Intel Xeon).", "rev-vdW-DF2 force constants of an adsorbate by finite differences in our DFT code (76 atoms): 505 s on 16 vCPUs (AMD EPYC)."]}